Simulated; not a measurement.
{"formula": "BiVO2(SeO3)2", "space_group": "P2_1/c", "property": "relaxed structure and ground state", "method": {"name": "SCAN", "program": "VASP 6.6.1", "in_general": "The crystal is relaxed with density functional theory in VASP, a plane-wave PAW code, using SCAN, a meta-GGA functional, with spin. DFT starts from a learned potential's guess (PET-MAD or PET-OMat) where that lies near the starting structure, and from the starting structure too where the guess goes far. A few collinear magnetic orders are tried wherever a moment survives, and the relaxation keeps the starting symmetry unless such an order lowers it. All this is at 0 K, for perfectly ordered crystals, without zero-point energy, spin–orbit coupling, a Hubbard U or long-range dispersion forces. VASP gives the energies, forces and stresses, and our own optimiser moves the atoms and the cell, with the stress corrected for the finite cutoff.", "caveats": ["Spin–orbit coupling, which is left out, may narrow this gap. In our tests on 266 insulators with bismuth, pooled over methods from PBE and r²SCAN to hybrids and G₀W₀, it took 0.45 eV off the gap in the median, and up to 1.7."]}, "structure": {"cell": {"a": 6.814, "b": 7.118, "c": 27.232, "beta": 90.3}, "sites": [["Bi", "4e", 0.0724, 0.2344, 0.2874], ["Bi", "4e", 0.3817, 0.7283, 0.3193], ["V", "4e", 0.368, 0.0379, 0.556], ["V", "4e", 0.3929, 0.5206, 0.5581], ["Se", "4e", 0.0209, 0.2498, 0.4243], ["Se", "4e", 0.1116, 0.2346, 0.1682], ["Se", "4e", 0.2081, 0.7482, 0.9568], ["Se", "4e", 0.4569, 0.7348, 0.1818], ["O", "4e", 0.0114, 0.5907, 0.8013], ["O", "4e", 0.0292, 0.5648, 0.3041], ["O", "4e", 0.0462, 0.7362, 0.1352], ["O", "4e", 0.1043, 0.5613, 0.0515], ["O", "4e", 0.1101, 0.5576, 0.5556], ["O", "4e", 0.1986, 0.7461, 0.396], ["O", "4e", 0.3058, 0.2468, 0.0372], ["O", "4e", 0.3076, 0.2197, 0.208], ["O", "4e", 0.3063, 0.7311, 0.2318], ["O", "4e", 0.3614, 0.5601, 0.4712], ["O", "4e", 0.3642, 0.5568, 0.9684], ["O", "4e", 0.3716, 0.063, 0.3061], ["O", "4e", 0.3731, 0.0941, 0.803], ["O", "4e", 0.4054, 0.0681, 0.6143], ["O", "4e", 0.4301, 0.0439, 0.1149], ["O", "4e", 0.4355, 0.7512, 0.5584]], "relaxed_in": "SCAN", "starting_structure": "a measured one from the Crystallography Open Database", "before_relaxation": {"space_group": "P2_1/c", "cell": {"a": 6.782, "b": 7.176, "c": 27.047, "beta": 90.3}, "sites": [["Bi", "4e", 0.0743, 0.2338, 0.289], ["Bi", "4e", 0.3823, 0.7316, 0.3182], ["V", "4e", 0.3599, 0.0396, 0.5529], ["V", "4e", 0.387, 0.5223, 0.5569], ["Se", "4e", 0.0298, 0.249, 0.4252], ["Se", "4e", 0.1079, 0.2353, 0.1683], ["Se", "4e", 0.2087, 0.7496, 0.9566], ["Se", "4e", 0.4562, 0.7366, 0.1801], ["O", "4e", 0.0179, 0.5936, 0.8022], ["O", "4e", 0.0274, 0.5639, 0.3044], ["O", "4e", 0.0385, 0.7354, 0.1347], ["O", "4e", 0.0947, 0.5642, 0.0505], ["O", "4e", 0.1004, 0.5615, 0.5552], ["O", "4e", 0.209, 0.747, 0.3954], ["O", "4e", 0.2946, 0.2479, 0.0342], ["O", "4e", 0.3042, 0.2288, 0.2076], ["O", "4e", 0.3075, 0.7336, 0.2304], ["O", "4e", 0.3613, 0.5626, 0.4719], ["O", "4e", 0.3646, 0.5622, 0.9705], ["O", "4e", 0.3732, 0.0655, 0.3074], ["O", "4e", 0.3741, 0.0946, 0.8054], ["O", "4e", 0.3984, 0.0696, 0.612], ["O", "4e", 0.4186, 0.0487, 0.114], ["O", "4e", 0.4385, 0.7485, 0.5601]]}}, "values": {"volume_Å3_per_atom": 13.76, "density_g_per_cm3": 5.49, "formation_energy_eV_per_atom": -1.432, "band_gap_eV": 2.54, "least_direct_gap_eV": 2.72, "magnetic_order": "none"}, "measured": ["The calculation began from the structure of COD 4315916 (Li et al., Inorganic Chemistry, 2010, doi:10.1021/ic100462r)."], "notes_on_the_results": {"notes": ["Relaxed BiVO₂(SeO₃)₂: space group P2_1/c, 96 atoms in the primitive cell, 13.76 Å³ per atom, 5.49 g/cm³", "Neighbours: Bi1 and Bi2 have 9 O at 2.25 to 2.87 Å. V1 and V2 have 6 O (2 at 1.62 to 1.67, 3 at 1.93 to 2.09 and 1 at 2.39 to 2.48 Å, the nearest two 102 to 104° apart) [VO₆ octahedron, uneven bonds, angles 72 to 105°]. Se1, Se2, Se3 and Se4 have 3 O at 1.66 to 1.76 Å [SeO₃ trigonal pyramid]. O1 has 1 Se at 1.72 Å and 3 Bi (1 at 2.38, 1 at 2.77 and 1 at 2.87 Å). O2 has 1 Se at 1.72 Å and 3 Bi (1 at 2.41, 1 at 2.70 and 1 at 2.85 Å). O3 and O6 have 1 Se at 1.66 to 1.69 Å and 1 Bi at 2.26 to 2.44 Å (Se–O–Bi 143 to 147°). O4 and O5 have 1 Se at 1.72 to 1.73 Å and 1 V at 1.93 to 1.95 Å (Se–O–V 128 to 136°). O7 and O16 have 2 V (1 at 1.67 and 1 at 2.07 to 2.09 Å) (133 to 157° apart). O8 has 1 Se at 1.72 Å and 2 Bi at 2.25 and 2.70 Å. O9, O12 and O13 have 1 Se at 1.71 to 1.73 Å and 2 Bi at 2.34 to 2.63 Å. O10 and O11 have 1 Se at 1.76 Å and 2 V (1 at 1.94 to 1.95 and 1 at 2.39 to 2.48 Å). O14 and O15 have 1 V at 1.62 to 1.63 Å and 1 Bi at 2.56 to 2.73 Å (V–O–Bi 143 to 152°). The shortest V–V distance is 3.44 Å.", "The strongest bonds, judged by their lengths, form a three-dimensional network, which would be layers without the V–O bonds of 2.39 Å or more.", "DFT ends in this structure both from the starting structure and from a learned potential's guess.", "Formation energy: −1.432 eV per atom, from rhombohedral Bi (space group R-3m), bcc V (space group Im-3m, ferromagnetic in SCAN, unlike the real metal), trigonal Se (space group P3_121) and O₂ molecules.", "Magnetism: no moments survive from a start with parallel spins.", "Band gap (SCAN): 2.54 eV, indirect, from a point near k = (0.5, 0.47, −0.17) to Γ. The least direct gap is 2.72 eV, at the zone-boundary point k = (0.5, 0, 0). Spin–orbit coupling, which is left out, may narrow this gap. In our tests on 266 insulators with bismuth, pooled over methods from PBE and r²SCAN to hybrids and G₀W₀, it took 0.45 eV off the gap in the median, and up to 1.7. Here k is in the reciprocal axes of the conventional cell."]}, "run_times": {"this_calculation": ["The learned potential PET-OMat, first guess at the structure, which DFT may not use (96 atoms): 28 s on 4 vCPUs (Intel Xeon).", "VASP, SCAN single point, 2 runs (96 atoms, 9 k-points, spin-polarised, light settings): 2.0 to 2.5 h each on 16 vCPUs (AMD EPYC).", "VASP, SCAN single point (96 atoms, 18 k-points): 83 min on 32 vCPUs (AMD EPYC).", "The learned potential PET-OMat, finite-difference Hessian to precondition DFT's relaxation, 2 runs (96 atoms): 53 to 59 s each on 4 vCPUs (AMD EPYC).", "VASP, SCAN relaxation, 2 runs (96 atoms, 9 k-points, 7 steps): 1.9 to 2.8 h each on 32 vCPUs.", "VASP, SCAN single point with band energies (96 atoms, 12 k-points, bands at 73 k-points): 6.1 h on 32 vCPUs (AMD EPYC).", "Together these used 461 vCPU-hours."]}}